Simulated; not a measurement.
{"formula": "Cs2Lu2Sb2S", "space_group": "I4/mmm", "property": "optical response and colour of a metal", "method": {"name": "r²SCAN+rVV10", "program": "dft", "known_error": "In our tests on 21 metals, its reflectance near 633 nm missed the measured one by 4 percentage points in the median, but by 19 to 28 in copper, TiN and AuAl₂, and in an earlier test by 38 in VN."}, "notes": ["The spectrum is that of independent particles, without local fields or spin–orbit coupling. The free electrons' damping isn't calculated, but taken as 0.1 eV. The transitions between bands are smeared by 0.1 eV, and their lifetimes, which would smooth peaks and dips, are left out.", "A reflectance is a flat surface's at normal incidence, and the colour is that of its mirror reflection in daylight. They and ε are means over polarisations. The film is free-standing and has that mean ε, and the sunlight is AM1.5G. The sphere is far smaller than the wavelength, and a value for a range is a mean over photon energy. The dip is the lowest clear local minimum from 390 to 750 nm, and its place is only rough."], "caution": "Some of these results are doubtful; see the notes after them.", "values": {"unscreened_plasma_energy_of_free_electrons_eV": null, "polarisation_of_plasmon_and_onset": "none, as they are those of the mean ε", "lowest_plasmon_eV": null, "interband_onset_eV": null, "reflectance_percent": {"450 nm": 33, "550 nm": 29, "633 nm": 30, "650 nm": 31}, "permittivity_at_633_nm": {"ε1": 8.0, "ε2": 6.3}, "dip_in_reflectance": {"wavelength_nm": 390, "reflectance_percent": 29}, "interband_ε2": {"0.5 eV": 1.1, "0.75 eV": 2.6, "1 eV": 2.8, "1.25 eV": 2.8, "1.5 eV": 3.5, "2 eV": 6.1, "3 eV": 8.3, "5 eV": 6.7}, "colour_CIELAB": {"L*": 61, "a*": 2, "b*": -4, "C*": 5}, "sunlight_absorbed_by_an_opaque_piece_percent": 71, "daylight_through_a_10_nm_film_percent": 52, "width_of_hyperbolic_range_eV": 0.0, "absorption_of_a_small_sphere_in_water_um2_per_um3": {"400 to 700 nm": 11, "700 to 1350 nm": 2.7}, "mean_interband_ε2_from_800_to_2500_nm": 2.6}, "structure": {"cell": {"a": 5.107, "c": 19.19}, "sites": [["Cs", "4e", 0, 0, 0.1835], ["Lu", "4c", 0, 0.5, 0], ["Sb", "4e", 0, 0, 0.3984], ["S", "2a", 0, 0, 0]], "relaxed_in": "r²SCAN+rVV10", "starting_structure": "a guess, made by putting other elements into another crystal's structure, and relaxing or resizing it with learned potentials"}, "ground_state": {"method": "r²SCAN+rVV10", "program": "dft", "energy_above_hull_meV_per_atom": 9, "magnetic_order": "none"}, "notes_on_the_results": {"notes": ["In this method it is a semimetal, whose few free carriers depend on how the Fermi level is smeared. Their plasma energy comes out about 1.1 eV (1.3 across c and 0.6 along c), which is too rough to count as a value, and the plasmon gets none either.", "Up to 8 eV, the mean ε₂ of the transitions between bands has local peaks of 8.9 at 2.9 eV, 8.8 at 3.9 eV, 8.0 at 4.8 eV and 3.5 at 7.7 eV. It is already over 1 at 0.3 eV, the lowest energy that is looked at, so no onset is given.", "At 633 nm, depending on the polarisation, it reflects 31% across c and 28% along c, a contrast of 3 points.", "Between 0.5 and 5 eV, a small sphere of it in water absorbs with its most prominent peak at 4.20 eV, where its cross-section for each volume is 52 μm² per μm³ and ε is −0.29 + 5.1i for the polarisation that absorbs most. By 5 eV that cross-section has risen further, to 64. The sphere's plasmon needs ε₁ near −3.5 and a small ε₂.", "From 6.51 eV to 7.60 eV, ε₁ is negative for one polarisation and positive for another, and that is the widest of several such stretches. But to count as hyperbolic it has to be larger in size than ε₂ in both, and no such range is 0.05 eV wide. Within that stretch it comes nearest at 7.32 eV, where ε is 0.97 + 3.5i across c and −0.60 + 1.7i along c."]}, "run_times": {"this_property": ["r²SCAN+rVV10 single point with independent-particle optics (7 atoms, 243 k-points, 130 bands, k·p interpolation between the k-points): 99 s on 4 vCPUs (Intel Xeon)."]}}